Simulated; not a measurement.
{"formula": "TaFe4Ir", "space_group": "F-43m", "property": "Bader charges", "method": {"name": "r²SCAN, with Bader's analysis of the density", "program": "our DFT code", "known_error": "In our tests on over 100 crystals, our DFT code's and VASP's mean charges of an element differed by 0.01 e in the median, and by about 0.3 e at most, in perchlorates, where our DFT code's match a calculation with all the electrons."}, "notes": ["A Bader charge is not an oxidation state: in a salt it's usually smaller, and in an alloy it also counts how the atoms share the space.", "Our own script averages the atoms' charges, and gives any maximum of the density on a bond between two like atoms of a non-metal or metalloid to those atoms.", "Electrons between the atoms, as in an electride, count as an atom's unless the density has a maximum there.", "The values leave out spin–orbit coupling.", "The remaining notes are on the crystal's structure and ground state.", "r²SCAN puts the magnetic metals Cr, Fe and Co too low in energy beside many of their compounds, so one that has been made can seem unstable, most of all where that element is among its competing phases.", "r²SCAN can give a metal moments that are too large, or that the real one lacks, and can choose the wrong order."], "structure": {"cell": {"a": 6.765}, "sites": [["Ta", "4a", 0, 0, 0], ["Fe", "16e", 0.6249, 0.6249, 0.6249], ["Ir", "4c", 0.25, 0.25, 0.25]], "relaxed_in": "r²SCAN", "starting_structure": "a calculated one from the Alexandria database"}, "values": {"mean_charges_e": {"Ta": 1.32, "Fe": -0.03, "Ir": -1.19}, "mean_basin_volumes_Å3": {"Ta": 13.6, "Fe": 11.1, "Ir": 19.6}}, "ground_state": {"method": "r²SCAN", "program": "our DFT code", "energy_above_hull_meV_per_atom": 63, "magnetic_order": "ferrimagnetic"}, "run_times": {"this_property": ["Our DFT code, r²SCAN single point with Bader charges (6 atoms, 11×11×11 k-mesh, spin-polarised): 35 s on 4 vCPUs (AMD EPYC)."]}}